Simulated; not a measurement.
{"formula": "V0.1Ti0.9O2", "space_group": "Pnma", "property": "random alloy", "of": {"alloy": "V1-xTixO2", "x": 0.9}, "method": {"name": "r²SCAN+U (U = 1.4 eV on Ti and 1 eV on V) on a special quasirandom cell of 60 atoms, at 0 K and without the entropy of mixing; the gap is HSE06's without spin–orbit coupling, from that cell's highest filled level to its lowest empty one", "program": "The DFT code, and icet 4.0 for the arrangement", "known_error": "In our tests on seven magnetic oxides of Ti or V, HSE06's gap was 0.9 to 2.2 eV wider than the measured one."}, "notes": ["The gap is that of one small arrangement, whose outermost levels may lie on a few atoms, so it can differ in a larger cell.", "In our tests two codes' mixing energies differed by up to 1.3 meV per atom, which here would be 0.04 eV in the interaction parameter.", "HSE06 can hold up the moments of an open d shell, and open a false gap in a compound that is really a metal, or make a real gap far too wide.", "r²SCAN+U can choose the wrong magnetic order for an end member, or give one to a crystal that really has none.", "The cell holds only 2 V atoms, so it is a rough stand-in for a random alloy.", "The distances are means over each shared site's 6 nearest atoms.", "The formation energy is relative to Ti's fitted energy, V's fitted energy and O₂'s fitted energy.", "The TiO₂ on the hull lies 8 meV per atom below its usual form, which is in space group P4_2/mnm (COD 9001681)."], "caution": "Some of these results are doubtful; see the notes after them.", "values": {"band_gap_eV": 2.91, "mixing_energy_meV_per_atom": 1.3, "interaction_parameter_eV_per_shared_site": 0.043, "formation_energy_eV_per_atom": -3.157, "net_spin_moment_μB_per_atom": 0.03, "mean_sizes_of_spin_moments_in_atomic_spheres_μB": {"V": 0.75}, "density_g_per_cm3": 3.91, "volume_Å3_per_atom": 11.36, "volume_above_vegards_law_percent": 0.1, "mean_nearest_neighbour_distances_Å": {"V–O": 1.95, "Ti–O": 1.97}}, "structure": {"cell": {"a": 9.418, "b": 2.973, "c": 4.87}, "sites": [[{"V": 0.1, "Ti": 0.9}, "4c", 0.1368, 0.25, 0.0739], ["O", "4c", 0.2666, 0.25, 0.3666], ["O", "4c", 0.4721, 0.25, 0.7047]], "relaxed_in": "r²SCAN+U", "starting_structure": "one between the relaxed VO2 and TiO2, both begun in the structure of VO2, which is a measured one from the Crystallography Open Database"}, "ground_state": {"method": "r²SCAN+U", "program": "dft", "energy_above_hull_meV_per_atom": 61}, "notes_on_the_results": {"notes": ["Among measured and predicted phases the hull is of TiO2 (I4_1/amd) and VO2 (P2_1/c), and lies 60 meV per atom below the end members in this structure, from which the mixing energy is taken.", "The cell's spins were started in the ferromagnetic order that was found for VO2, with its ions' orbitals filled as in the end members. No other start was tried, so a lower state may exist, and a real alloy's spins may be disordered. The mixing energy is taken from each end member's own lowest state, which for TiO2 has no moments.", "A U can give moments to a compound with one d electron that really has none, as it does the metal SrVO₃, and VO₂, whose ions really pair. An end member here has similarly small moments, so the alloy's values may share that doubt.", "The structure is the supercell's average, in VO2's symmetry, and the atoms lie up to 0.08 Å from its sites. A learned potential took the relaxation's first steps, and DFT finished it."]}, "run_times": {"this_property": ["r²SCAN+U single point, 29 runs (12 atoms): from 8 s (36 k-points, spin-polarised, light settings) to 39 s (216 k-points, spin-polarised, light settings) on 4 vCPUs (AMD EPYC), summing to 8.5 min.", "r²SCAN+U single point, 23 runs (spin-polarised): from 7 s (24 atoms, 80 k-points, light settings) to 16 min (60 atoms, 140 k-points) on 16 vCPUs (AMD EPYC), summing to 22 min.", "r²SCAN+U search for the lowest filling of the orbitals, 4 runs (12 atoms, 30 k-points, spin-polarised, light settings): 10 s to 2.8 min each on 4 vCPUs (AMD EPYC), summing to 3.8 min.", "r²SCAN+U relaxation, 5 runs (spin-polarised): from 15 s (12 atoms, 140 k-points, 10 steps) to 13 min (60 atoms, 60 k-points, 7 steps) on 16 vCPUs (AMD EPYC), summing to 15 min.", "r²SCAN+U relaxation (12 atoms, 64 k-points, 6 steps): 11 s on 4 vCPUs (AMD EPYC).", "r²SCAN+U single point with band energies, 9 runs: from 7 s (12 atoms, 270 k-points, bands at 99 k-points) to 17 min (60 atoms, 140 k-points, bands at 78 k-points, spin-polarised) on 16 vCPUs, summing to 36 min.", "r²SCAN+U single point with band energies, 2 runs (12 atoms, 270 k-points): 10 s (bands at 7 k-points) and 11 s (bands at 12 k-points) on 4 vCPUs (AMD EPYC).", "The learned potential PET-MAD, first guess at the structure, which DFT may not use (12 atoms): 11 s on 4 vCPUs (AMD EPYC).", "The learned potential PET-OMat, relaxations of the shaken end members, with the choice of their supercell (60 atoms): 34 s on 4 vCPUs (AMD EPYC).", "icet and the learned potential PET-OMat, search for a special quasirandom structure, and its relaxation to start DFT from (60 atoms): 47 s on 4 vCPUs (AMD EPYC).", "HSE06 single point with band energies (60 atoms, 12 k-points, bands at 1 k-point, spin-polarised): 3.2 min on 32 vCPUs (AMD EPYC).", "Together these used 22 vCPU-hours.", "Its runs, timed or not, include those on its pure end members."]}}